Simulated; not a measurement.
{"formula": "YIrAs", "space_group": "P-62m", "property": "plasma frequency and Fermi velocity", "method": {"name": "r²SCAN", "program": "The DFT code and BoltzTraP2 26.3.1", "known_error": "In our tests on 28 metals, its plasma frequencies missed the measured ones by 13% in the median and were mostly too high, most of all in the magnets Fe and FeSn, at 1.7 and 2.6 times the measured."}, "notes": ["BoltzTraP2 interpolated the bands from 672 irreducible k-points. The sums over the Fermi surface are at 300 K, without spin–orbit coupling. The plasma frequency is Drude's, unscreened. All electrons are taken to have one mean free path λ, which isn't calculated. Correlations that make electrons heavier are left out."], "caution": "The crystal's structure or ground state is in some doubt; see the notes after the results.", "values": {"plasma_frequency_eV": 2.54, "rms_fermi_velocity_1e5_m_per_s": 3.6, "resistivity_times_mean_free_path_1e-16_ohm_m2": 30.9, "lowest_plasma_frequency_eV": 1.48, "highest_plasma_frequency_eV": 3.88, "resistivity_times_mean_free_path_along_best_axis_1e-16_ohm_m2": 15.0, "resistivity_times_mean_free_path_along_worst_axis_1e-16_ohm_m2": 65.4}, "structure": {"cell": {"a": 6.719, "c": 4.201}, "sites": [["Y", "3f", 0.4206, 0, 0], ["Ir", "3g", 0.76, 0, 0.5], ["As", "1a", 0, 0, 0], ["As", "2d", "1/3", "2/3", 0.5]], "relaxed_in": "r²SCAN", "starting_structure": "a calculated one from the Alexandria database"}, "ground_state": {"method": "r²SCAN", "program": "dft", "energy_above_hull_meV_per_atom": 120, "magnetic_order": "none"}, "notes_on_the_results": {"notes": ["The plasma frequency is 1.48 eV in the ab plane and 3.88 along c, with a root mean square of 2.54. On their own k-mesh, these sums have 0.35 states per eV and atom at the Fermi level.", "The resistivity times λ is 65.4 × 10⁻¹⁶ Ω m² in the ab plane and 15.0 along c, with a harmonic mean of 30.9.", "The remaining notes are on the crystal's structure and ground state.", "Another structure of this formula, one built by analogy with a form of LaIrAs, in space group I4_1md, lies 23 meV per atom below the crystal."]}, "run_times": {"this_property": ["r²SCAN single point with band energies, 2 runs (9 atoms, 360 k-points): 20 s (bands at 48 k-points) and 32 s (bands at 126 k-points) on 4 vCPUs (AMD EPYC).", "r²SCAN single point with band energies, 5 runs (9 atoms, 360 k-points): from 13 s (bands at 288 k-points) to 26 s (bands at 320 k-points) on 16 vCPUs (AMD EPYC), summing to 1.7 min.", "BoltzTraP2, band interpolation and Boltzmann transport, 4 runs (9 atoms, 5 bands): from 3 s (48 irreducible k-points) to 6 s (672 irreducible k-points) on 4 vCPUs (AMD EPYC), summing to 15 s.", "Together these used 32 vCPU-minutes."]}}